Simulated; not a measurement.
{"formula": "LaAu2Al", "space_group": "R-3m", "property": "Bader charges", "method": {"name": "r²SCAN, with Bader's analysis of the density", "program": "our DFT code", "known_error": "In our tests on over 100 crystals, our DFT code's and VASP's mean charges of an element differed by 0.01 e in the median, and by about 0.3 e at most, in perchlorates, where our DFT code's match a calculation with all the electrons."}, "notes": ["A Bader charge is not an oxidation state: in a salt it's usually smaller, and in an alloy it also counts how the atoms share the space.", "Our own script averages the atoms' charges, and gives any maximum of the density on a bond between two like atoms of a non-metal or metalloid to those atoms.", "Electrons between the atoms, as in an electride, count as an atom's unless the density has a maximum there.", "The values leave out spin–orbit coupling."], "values": {"mean_charges_e": {"La": 1.69, "Au": -1.63, "Al": 1.58}, "mean_basin_volumes_Å3": {"La": 22.3, "Au": 29.2, "Al": 10.0}}, "structure": {"cell": {"a": 4.414, "c": 16.15}, "sites": [["La", "3a", 0, 0, 0], ["Au", "6c", 0, 0, 0.2142], ["Al", "3b", 0, 0, 0.5]], "relaxed_in": "r²SCAN", "starting_structure": "a calculated one from the Alexandria database"}, "ground_state": {"method": "r²SCAN", "program": "our DFT code", "energy_above_hull_meV_per_atom": 78, "magnetic_order": "none"}, "run_times": {"this_property": ["Our DFT code, r²SCAN single point with Bader charges (4 atoms, 2,560 k-points): 26 s on 4 vCPUs (Intel Xeon)."]}}